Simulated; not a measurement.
{"formula": "Y6CAs2", "space_group": "P2_1/c", "property": "relaxed structure and formation energy", "method": {"name": "r²SCAN", "program": "dft", "known_error": "On compounds other than oxides and halides in our tests, it missed measured formation enthalpies by 0.06 eV per atom and volumes by 1.6% on average. Its competing phases and elements may have used any of our builds. Put on one zero, their energies agreed within 0.13 meV per atom in nine of ten, but about one magnetic run in fifty ended in another state."}, "notes": ["A learned potential took the relaxation's first steps, and DFT finished it. No distortion of lower symmetry was looked for, except any that an order of spins or orbitals brings, so the crystal may be unstable against one.", "The hull is built from a list of measured and predicted phases of these elements, in the same method. Most of those were relaxed by a learned potential and then loosely by DFT, which in a few left the potential's cell as it was.", "In our tests the cohesive energies of 22 transition metals missed by 0.4 eV per atom on average, and a compound carries its elements' errors in proportion.", "The states at the Fermi level are averaged over about 0.1 eV.", "A label such as Y1 counts that element's sites, in the structure's order.", "Our list of phases has no other structure of this formula, so none was compared.", "r²SCAN can give a metal moments that are too large, or that the real one lacks, and can choose the wrong order."], "caution": "Some of these results are doubtful; see the notes after them.", "values": {"formation_energy_eV_per_atom": -0.922, "energy_above_hull_meV_per_atom": 24, "cohesive_energy_eV_per_atom": 5.15, "band_gap_eV": 0.0, "states_at_fermi_level_per_eV_per_atom": 0.41, "unenhanced_sommerfeld_coefficient_mJ_per_K2_per_mol_of_atoms": 0.98, "density_g_per_cm3": 5.15, "volume_Å3_per_atom": 24.9, "magnetic_order": "ferromagnetic", "kind_of_order_is_decided_in_this_method": false, "net_moment_μB_per_formula_unit": 1.92, "dimensions_of_bonding": 3, "is_polar": false, "nearest_neighbours_Å": {"Y–C": 2.46, "Y–As": 2.9}, "neighbours": {"Y1": "1 C at 2.46 Å, 2 As at 2.90 and 2.95 Å and 6 Y at 3.46 to 3.67 Å [1 more As at 3.82 Å]", "Y2": "1 C at 2.49 Å, 3 As (1 at 2.94, 1 at 3.05 and 1 at 3.34 Å) and 8 Y at 3.36 to 3.70 Å", "Y3": "1 C at 2.50 Å, 3 As (1 at 2.91, 1 at 2.92 and 1 at 3.20 Å) and 8 Y at 3.36 to 3.70 Å", "C": "6 Y (2 at 2.46, 2 at 2.49 and 2 at 2.50 Å) [CY₆ octahedron, angles 85 to 95°]", "As": "8 Y at 2.90 to 3.34 Å"}, "lowest_mixture_of_other_formulas": [{"formula": "YAs", "space_group": "Fm-3m", "share_of_atoms": 0.444, "formation_energy_eV_per_atom": -1.816, "structure_is_from": "the Materials Project"}, {"formula": "Y2C", "space_group": "R-3m", "share_of_atoms": 0.333, "formation_energy_eV_per_atom": -0.418, "structure_is_from": "the Materials Project"}, {"formula": "Y", "share_of_atoms": 0.222}], "energy_above_that_mixture_meV_per_atom": 24}, "structure": {"cell": {"a": 6.382, "b": 7.432, "c": 11.196, "beta": 122.43}, "sites": [["Y", "4e", 0.106, 0.0315, 0.2446], ["Y", "4e", 0.2017, 0.6988, 0.0562], ["Y", "4e", 0.3788, 0.171, 0.0549], ["C", "2a", 0, 0, 0], ["As", "4e", 0.321, 0.1201, 0.7548]], "relaxed_in": "r²SCAN", "before_relaxation": {"source": "a calculated one from the Alexandria database", "space_group": "P2_1/c", "cell": {"a": 6.329, "b": 7.518, "c": 11.169, "beta": 122.59}, "sites": [["Y", "4e", 0.1173, 0.0306, 0.248], ["Y", "4e", 0.1958, 0.6999, 0.0541], ["Y", "4e", 0.3799, 0.1682, 0.0535], ["C", "2a", 0, 0, 0], ["As", "4e", 0.3179, 0.1171, 0.7505]]}}, "notes_on_the_results": {"notes": ["A rougher run with slight opposed spins ended close enough in energy to parallel spins that those may not be the lowest, so the kind of order isn't decided.", "Through its 1 C and 2 As, Y1 shares edges with 3 Y, and corners with 13 Y (Y–C/As–Y 70 to 180°). Through its 1 C and 3 As, Y2 shares edges with 5 Y, and corners with 16 Y (Y–C/As–Y 70 to 180°). Through its 1 C and 3 As, Y3 shares edges with 6 Y, and corners with 14 Y (Y–As/C–Y 72 to 180°).", "The formation energy is relative to hcp Y (ferromagnetic in r²SCAN, unlike the real metal; the moments lower that metal by about 40 meV per Y atom), graphite and black As (not its usual form)."]}, "run_times": {"relaxation_and_ground_state": ["The learned potential PET-MAD, first guess at the structure, which DFT may not use (18 atoms): 17 s on 4 vCPUs (AMD EPYC).", "r²SCAN single point (18 atoms, 24 k-points, spin-polarised): 31 s on 4 vCPUs (AMD EPYC).", "r²SCAN single point, 10 runs (18 atoms): from 10 s (120 k-points, light settings) to 62 s (200 k-points, spin-polarised) on 16 vCPUs (AMD EPYC), summing to 6.5 min.", "r²SCAN relaxation, 2 runs (18 atoms, 90 k-points): 23 s (6 steps) and 57 s (spin-polarised, 5 steps) on 16 vCPUs (AMD EPYC).", "r²SCAN single point with band energies (18 atoms, 200 k-points, bands at 168 k-points, spin-polarised): 83 s on 16 vCPUs (AMD EPYC).", "Together these used 2.5 vCPU-hours."]}}